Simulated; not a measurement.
{"formula": "YCrTaO6", "space_group": "P-31c", "property": "effective masses", "method": {"name": "r²SCAN+U without spin–orbit coupling or phonons, as the bare bands' conductivity masses, averaged over each edge's carriers at 300 K", "program": "The DFT code and BoltzTraP2 26.3.1"}, "notes": ["A carrier's mass is the harmonic mean over directions.", "The distance to the next band is the least at one k-point, among the states within 0.1 eV of the edge.", "A density-of-states mass is that of one band with both spins which would hold as many carriers.", "The moments are held in their order, which a real crystal may have lost at 300 K. Another order, even of nearly the same energy, can halve or double a heavy mass.", "These masses can depend strongly on the U, and with the same U two codes differed by a quarter in one of our tests. Real carriers in such a crystal may hop as small polarons, which are left out.", "Coordinates of k are in the reciprocal axes of the conventional cell.", "The remaining notes are on the crystal's structure and ground state.", "r²SCAN+U can choose the wrong magnetic order, or give one to a crystal that really has none."], "caution": "Some of these results are doubtful; see the notes after them.", "structure": {"cell": {"a": 5.099, "c": 9.709}, "sites": [["Y", "2b", 0, 0, 0], ["Cr", "2c", "1/3", "2/3", 0.25], ["Ta", "2d", "2/3", "1/3", 0.25], ["O", "12i", 0.0097, 0.366, 0.1404]], "relaxed_in": "r²SCAN+U (U = 1 eV on Cr)", "starting_structure": "a calculated one from the Open Quantum Materials Database"}, "values": {"electron_mass_mₑ": 1.8, "electron_masses_by_direction_mₑ": {"in the ab plane": 1.6, "along c": 2.6}, "electron_density_of_states_mass_mₑ": 1.0, "effective_density_of_conduction_states_at_300_K_per_cm3": 2.6e+19, "conduction_bottom_at": "Γ", "distance_to_the_next_conduction_band_of_its_spin_eV": 0.05, "distance_to_the_conduction_bottom_of_the_other_spin_eV": 1.77, "hole_mass_mₑ": 9.2, "hole_masses_by_direction_mₑ": {"in the ab plane": 9.3, "along c": 8.9}, "hole_density_of_states_mass_mₑ": 11, "effective_density_of_valence_states_at_300_K_per_cm3": 9.4e+20, "valence_top_at": "near k = (0.29, 0.29, 0.44)", "distance_to_the_next_valence_band_of_its_spin_eV": 0.0, "distance_to_the_valence_top_of_the_other_spin_eV": 0.84}, "ground_state": {"method": "r²SCAN+U", "program": "dft", "energy_above_hull_meV_per_atom": 84, "magnetic_order": "ferromagnetic"}, "notes_on_the_results": {"notes": ["The gap of these bands, 0.54 eV, is well under HSE06's, 2.23, but HSE06 can overstate the gaps of such compounds, so either may be the nearer.", "The real crystal may be a metal, without these band edges.", "A check of the slopes at some points suggests that the interpolation makes the holes about 8% too heavy.", "The remaining notes are on the crystal's structure and ground state.", "In our tests on oxides of tetravalent or pentavalent Cr, so narrow a gap in r²SCAN with a U was typically a quarter of HSE06's. So it may be several times too narrow, though the only one that we could set against measurement was too wide."], "on_the_method": {"known_error": "We have no test on magnets or on bands as narrow as its holes', whose masses depend strongly on the functional and the U, and whose real carriers often hop as small polarons."}}, "run_times": {"this_property": ["r²SCAN+U single point with band energies, 6 runs (18 atoms, 256 k-points, spin-polarised): from 11 s (bands at 1 k-point) to 61 s (bands at 320 k-points) on 16 vCPUs (AMD EPYC), summing to 2.6 min.", "BoltzTraP2, band interpolation and Boltzmann transport (18 atoms, 6 bands, 194 irreducible k-points): 10 s on 4 vCPUs (AMD EPYC).", "Together these used 42 vCPU-minutes."]}}